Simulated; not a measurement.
{"formula": "NaTaSb2O8", "space_group": "Cmmm", "property": "spin–orbit splittings at the band edges", "method": {"name": "r²SCAN with spin–orbit coupling", "program": "dft", "known_error": "In our tests on 11 semiconductors with no atom heavier than tellurium, r²SCAN's split-off energies were typically 5% under the measured ones (in Carrier and Wei, arXiv:cond-mat/0403409), while its gaps are usually too narrow, and its spin splittings have had only one test against measurement (Sakano et al., arXiv:1205.3005)."}, "notes": ["The bands, and so the gap, were made self-consistent with spin–orbit coupling, with no atom moved.", "The crystal has an inversion, which with time reversal keeps every level twofold, so no band's spins are split.", "The remaining notes are on the crystal's structure and ground state.", "The gap in r²SCAN is typically 20 to 30% too narrow, by our tests."], "values": {"r²SCAN_gap_without_the_coupling_eV": 2.39, "r²SCAN_gap_with_the_coupling_eV": 2.4, "valence_top_at": "Γ", "conduction_bottom_at": "Γ", "valence_spin_splitting_meV": 0, "valence_spin_splitting_coefficient_α_eV_Å": 0, "conduction_spin_splitting_meV": 0, "conduction_spin_splitting_coefficient_α_eV_Å": 0}, "structure": {"cell": {"a": 6.619, "b": 6.88, "c": 6.255}, "sites": [["Na", "2a", 0, 0, 0], ["Ta", "2d", 0, 0, 0.5], ["Sb", "4l", 0, 0.5, 0.2447], ["O", "4i", 0, 0.3176, 0], ["O", "4j", 0, 0.3044, 0.5], ["O", "8o", 0.2069, 0, 0.2799]], "relaxed_in": "r²SCAN", "starting_structure": "a calculated one from the Alexandria database"}, "ground_state": {"method": "r²SCAN", "program": "dft", "energy_above_hull_meV_per_atom": 38, "magnetic_order": "none"}, "notes_on_the_results": {"notes": ["Without the coupling, neither edge is a threefold level that lies clear of the other bands, so no split-off energy is given."]}, "run_times": {"this_property": ["r²SCAN+SOC single point with band energies (12 atoms, 72 k-points, with a search for the band edges over many further k-points): 14 s on 16 vCPUs (Intel Xeon)."]}}